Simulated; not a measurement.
{"formula": "Mg2TiO2(BO3)", "space_group": "Pbam", "property": "surface energy and band edges", "of": {"face": "(1 0 0)", "termination": "half a plane of Mg, with 2 O at 1.01 Å, O at 1.17 Å, 2 O at 1.33 Å, B at 2.04 Å, Ti at 2.21 Å, Ti at 2.38 Å, B at 2.54 Å, 2 O at 3.26 Å, O at 3.42 Å, 2 O at 3.57 Å, 4 Mg at 4.61 Å and 2 O at 5.65 Å beneath it as cut"}, "method": {"name": "r²SCAN+U (U = 1.4 eV on Ti) on a slab, with HSE06 for the band edges that are marked so", "program": "dft", "known_error": "Magnets with a gap are untested, and on ten faces of other crystals ionisation energies were on average 0.8 eV too low in r²SCAN and 0.4 eV off in HSE06, and up to 1.7 and 1.1 too low. No slab in those tests had a U."}, "notes": ["The slab was started in the crystal's magnetic order, and no other was tried at the face.", "The band edges are the crystal's own, and leave out the face's states in the gap.", "The moments are sizes, for each element's outermost atoms, however deep those lie. Each is within a sphere whose radius is about 0.4 of its atom's shortest bond, so a change in that bond at the face changes the value by that alone.", "The cut leaves half of one plane on each side, and a face that ends in a whole plane can have very different values.", "The cut breaks 31.7 Mg–O (2.03 to 2.15 Å) bonds per nm², for the two new faces together.", "The slab is bare and stoichiometric. A learned potential (PET-OMat) chose its cut and starting positions, from which r²SCAN+U relaxed it, with its middle held. A reconstruction may have been missed.", "The remaining notes are on the crystal's structure and ground state.", "r²SCAN+U can choose the wrong magnetic order, or give one to a crystal that really has none.", "A U can give moments to a compound with one d electron that really has none, as it does the metal SrVO₃, and VO₂, whose ions really pair."], "caution": "Some of these results are doubtful; see the notes after them.", "values": {"surface_energy_J_per_m2": 2.01, "ionisation_energy_eV": 3.68, "electron_affinity_eV": 1.79, "ionisation_energy_hse06_eV": 4.16, "electron_affinity_hse06_eV": 1.38, "gap_at_face_eV": 0.95, "empty_surface_states_below_conduction_bottom_eV": 0.94, "tensile_surface_stress_averaged_over_directions_N_per_m": 1.2, "outer_atoms_move_out_from_slab_middle_A": {"Mg": {"least": -0.37, "greatest": -0.09}}, "moment_within_spheres_of_topmost_atoms_μB": {"Ti": 0.68}, "their_moment_within_spheres_in_the_crystal_μB": {"Ti": 0.69}}, "structure": {"cell": {"a": 9.278, "b": 12.378, "c": 3.057}, "sites": [["Mg", "2a", 0, 0, 0], ["Mg", "2d", 0, 0.5, 0.5], ["Mg", "4g", 0.0058, 0.2816, 0], ["Ti", "4h", 0.2407, 0.1153, 0.5], ["B", "4h", 0.223, 0.8605, 0.5], ["O", "4g", 0.1098, 0.1422, 0], ["O", "4g", 0.1142, 0.5784, 0], ["O", "4h", 0.1287, 0.3582, 0.5], ["O", "4h", 0.1463, 0.9568, 0.5], ["O", "4h", 0.1459, 0.7644, 0.5]], "relaxed_in": "r²SCAN+U (U = 1.4 eV on Ti)", "starting_structure": "a calculated one from the Materials Project", "slab": {"atoms": 216, "thickness_A": 27.8, "surface_cell": {"a": 6.11, "b": 12.38, "gamma": 90.0}}}, "ground_state": {"method": "r²SCAN+U", "program": "dft", "energy_above_hull_meV_per_atom": 0, "magnetic_order": "antiferromagnetic"}, "notes_on_the_results": {"notes": ["In HSE06 the crystal and the slab may have their open shells in different states, so its band edges are less sure.", "In the slab's middle, the orbitals that have a U started from the crystal's own filling. Near its faces they went on from a thinner slab's, which had started from that too. The free atoms were slightly shaken. Some or all of the outer Ti ions ended in another filling than the crystal's. The outer ions' other fillings weren't searched, and one may lie lower."]}, "run_times": {"this_property": ["The learned potential PET-OMat, first guess at the structure, which DFT may not use (72 atoms): 11 s on 4 vCPUs (Intel Xeon).", "The learned potential PET-OMat, screening and relaxations of candidate slabs, 7 runs: from 10 s (at most 96 atoms) to 15 min (at most 200 atoms, 4 faces) on 16 vCPUs (AMD EPYC), summing to 42 min.", "r²SCAN+U single point, 2 runs (144 atoms, spin-polarised, cell with vacuum): 22 min (12 k-points) and 40 min (54 k-points) on 32 vCPUs (Intel Xeon).", "r²SCAN+U single point, 10 runs (spin-polarised): from 14 s (72 atoms, 20 k-points) to 1.9 h (216 atoms, 15 k-points, cell with vacuum) on 16 vCPUs, summing to 2.7 h.", "r²SCAN+U single point, out of memory (216 atoms, 27 k-points, spin-polarised, cell with vacuum): 2.0 min on 32 vCPUs (Intel Xeon).", "r²SCAN+U relaxation in a fixed cell, 6 runs (spin-polarised): from 2.2 min (72 atoms, 24 k-points, 9 steps) to 24 min (144 atoms, 6 k-points, cell with vacuum, 13 steps) on 16 vCPUs, summing to 63 min.", "r²SCAN+U single point with band energies (216 atoms, 15 k-points, bands at 17 k-points, spin-polarised, cell with vacuum): 3.2 h on 32 vCPUs (Intel Xeon).", "r²SCAN+U single point with band energies (72 atoms, 18 k-points, bands at 1 k-point, spin-polarised): 17 s on 16 vCPUs (AMD EPYC).", "HSE06 single point with band energies (72 atoms, 12 k-points, bands at 1 k-point, spin-polarised): 77 s on 32 vCPUs (Intel Xeon).", "HSE06 single point, with its SCF unconverged (144 atoms, 6 k-points, spin-polarised, cell with vacuum): 1.7 h on 32 vCPUs (Intel Xeon).", "HSE06 single point (144 atoms, 6 k-points, spin-polarised, cell with vacuum): 8.4 h on 32 vCPUs (Intel Xeon).", "Together these used 528 vCPU-hours.", "These runs were for 4 cuts of its faces together."]}}